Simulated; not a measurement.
{"formula": "Co4PdAl5", "space_group": "P4/mmm", "property": "orbital make-up of the electronic states", "method": {"name": "r²SCAN, with Löwdin's projections of the states", "program": "our DFT code", "known_error": "In our tests on 61 crystals, our DFT code and VASP agreed within 0.05 eV on a centre and 1 point on a share nine times in ten, but another choice of orbitals often changes a share by 10 to 60% of itself, and typically moves a centre by 0.1 eV, or by 0.3 for an early metal's d and 0.7 for a metal's p."}, "notes": ["Our DFT code projects the states on free atoms' orbitals, made orthogonal by Löwdin's method, and our own script averages over energy, so counts and shares are approximate.", "A shell's centre is the mean energy of the middle 80% of its filled states, over all its element's atoms, and its marks are the means around their 10% and 90% points. Its count includes its share of the bonds, so a formally empty shell has one too.", "Energies are from the Fermi level, and states are counted down to −12 eV, or −17 for Al 3p. A shell may have gaps between its marks, so its centre is a mean and needn't be a level. Weight in a distant band can pull a mark far out, and the centre too.", "Densities of states are of both spins, and are converged to about 5%, except beside narrow peaks and in dips. Those at the Fermi level are averaged over about 0.1 eV, so beside a steep edge they take in its tail.", "The rest of the states lies in shells that aren't named, such as most elements' outer s, or in no orbital, as between the atoms. Most metals' empty p shells aren't projected on, so their neighbours' counts and shares take in part of that weight.", "The remaining notes are on the crystal's structure and ground state.", "r²SCAN puts the magnetic metals Cr, Fe and Co too low in energy beside many of their compounds, so one that has been made can seem unstable, most of all where that element is among its competing phases.", "r²SCAN can give a metal moments that are too large, or that the real one lacks, and can choose the wrong order."], "caution": "The crystal's structure or ground state is in some doubt; see the notes after the results.", "values": {"filled_shells": {"Co 3d": {"electrons_per_atom": 8.1, "centre_eV": -2.02, "lower_mark_eV": -4.0, "upper_mark_eV": -0.9}, "Pd 4d": {"electrons_per_atom": 9.3, "centre_eV": -4.35, "lower_mark_eV": -6.4, "upper_mark_eV": -2.4}, "Al 3p": {"electrons_per_atom": 2.3, "centre_eV": -4.41, "lower_mark_eV": -8.3, "upper_mark_eV": -1.4}}, "states_at_the_fermi_level_per_eV_per_atom": 0.29, "mean_states_per_eV_per_atom_in_ranges_from_the_fermi_level": {"−1.5 to 0 eV": 0.88, "−0.3 to 0 eV": 0.28, "0 to 0.3 eV": 0.29, "0 to 1.5 eV": 0.4}, "shares_at_the_fermi_level_percent": {"Co 3d": 54, "Al 3p": 25, "Pd 4d": 8, "the rest": 12}, "states_at_the_fermi_level_per_eV_per_atom_of_its_element": {"Co 3d": 0.39, "Pd 4d": 0.25, "Al 3p": 0.15}}, "structure": {"cell": {"a": 2.867, "c": 14.591}, "sites": [["Co", "2g", 0, 0, 0.2083], ["Co", "2g", 0, 0, 0.4033], ["Pd", "1a", 0, 0, 0], ["Al", "1d", 0.5, 0.5, 0.5], ["Al", "2h", 0.5, 0.5, 0.1151], ["Al", "2h", 0.5, 0.5, 0.3073]], "relaxed_in": "r²SCAN", "starting_structure": "a calculated one from the Alexandria database"}, "ground_state": {"method": "r²SCAN", "program": "our DFT code", "energy_above_hull_meV_per_atom": 19, "magnetic_order": "antiferromagnetic"}, "notes_on_the_results": {"notes": ["Within 1.5 eV of the Fermi level the density of states, per eV and atom and averaged over about 0.1 eV, is highest (1.98) at the lower end of that range. Within 1.5 eV of the Fermi level it is lowest (0.26) at −0.30 eV.", "The remaining notes are on the crystal's structure and ground state.", "In its magnetic order, a distortion strains the crystal by up to 1.2%, which is averaged out in the structure that is given."]}, "run_times": {"this_property": ["Our DFT code, r²SCAN single point with density of states (20 atoms, 252 k-points, 1,380-point k-mesh for the density of states, spin-polarised): 2.3 min on 16 vCPUs (AMD EPYC)."]}}